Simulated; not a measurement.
{"material": "amorphous Ga₀.₈Sc₀.₂O₁.₅ on 4H-SiC", "family": "amorphous insulators on GaN and silicon carbide", "design": {"channel": "4H-SiC", "host": "Ga", "guest": "Sc", "share": 0.2, "nitrogen": 0}, "what": "one periodic stack of amorphous Ga₀.₈Sc₀.₂O₁.₅ and 4H-SiC(0001), with two interfaces", "formula": "Ga35Sc9C120H24O78Si120", "method": "Quenched from the melt with the learned potential PET-MAD, and partly relaxed in r²SCAN with the channel's inner planes held. The barriers use this stack's line-up, HSE06 edges for the channel, and dielectric-dependent PBE0 edges for the vibrating glass. The channel is two mirrored halves, whose backs are capped with hydrogen and face each other across a gap.", "check_against_measurements": {"summary": "Barriers for holes were compared with 18 photoemission values from three groups, mostly of simple oxides on GaN. A change of insulator within one group's values was 0.63 eV off, against 1.03 eV for predicting no change, but among the metal oxides alone it was hardly better than predicting no change. Barriers for electrons failed the same check (1.6 eV off, no better than no change), and oxynitrides, the interface's own dipole and the other properties are unchecked.", "properties": {"barrier for holes": {"bar": "missed, with an error in a change of 0.63 eV, where 0.5 was allowed and predicting no change gives 1.03", "least_change_taken_as_resolved": "0.65 eV"}}, "failed": {"barrier for electrons": "an error in a change of 1.63 eV, against a bar of 0.50 and 1.60 for predicting no change"}}, "known_limit": "Against 12 measured cases on GaN and SiC, ten of this method's conduction edges were within about 0.8 eV, as often high as low. MgO's was about 3 eV too low, and that of an oxide of Al and Ti 1.5 eV too high. So a change in the barrier for electrons between insulators was no better than predicting none.", "caveats": ["By our own rule, a cell is partly crystallised if its cations' strongest Bragg peak is over half a perfect crystal's. Glassy ones have 0.15 to 0.4 of it, and some lie between.", "The hybrid's gaps of these glasses can miss those of real films by about 2 eV either way. Silica's is 9.9 eV against a measured 8.9 (Afanas'ev and Stesmans, 2000), and MgO's barriers on GaN are 2.3 eV for holes and 0.1 for electrons, against a measured 1.2 and 2.8 (Supardan and colleagues, 2019)."], "quench_ps": 13.8, "partly_crystallised": false, "strongest_bragg_peak_of_the_cations": 0.233, "barriers_ev": {"electrons": -0.293, "holes": 2.303}, "r2scan_gap_at_one_k_point_ev": 2.322, "largest_force_left_ev_angstrom": 0.047, "structure_from_learned_potential": {"lattice_angstrom": [[9.228, 5.328, 0.0], [-9.228, 5.328, 0.0], [0.0, 0.0, 45.121]], "sites_fractional": [["Si", 0.9936, 0.4996, 0.6049], ["Si", 0.1681, 0.8374, 0.6065], ["Si", 0.0016, 0.003, 0.609], ["Si", 0.1657, 0.3382, 0.6059], ["Si", 0.3302, 0.6651, 0.6085], ["Si", 0.3313, 0.1698, 0.6072], ["Si", 0.5022, 0.5031, 0.6079], ["Si", 0.6648, 0.8361, 0.6094], ["Si", 0.4987, 0.0039, 0.609], ["Si", 0.6653, 0.3363, 0.6067], ["Si", 0.8363, 0.6707, 0.6083], ["Si", 0.8305, 0.1699, 0.6083], ["C", 0.1656, 0.6668, 0.5936], ["C", 0.3349, 0.0051, 0.5934], ["C", 0.1653, 0.1696, 0.5935], ["C", 0.3353, 0.5029, 0.5935], ["C", 0.497, 0.8346, 0.5951], ["C", 0.4987, 0.3354, 0.5937], ["C", 0.6681, 0.6707, 0.5945], ["C", 0.8329, 0.0022, 0.5953], ["C", 0.665, 0.1688, 0.5936], ["C", 0.8297, 0.5027, 0.5925], ["C", 0.9996, 0.8368, 0.5937], ["C", 0.9973, 0.3336, 0.5927], ["Si", 0.1669, 0.6667, 0.5516], ["Si", 0.3342, 0.0013, 0.5517], ["Si", 0.1662, 0.1667, 0.5516], ["Si", 0.3341, 0.5008, 0.5516], ["Si", 0.4993, 0.8335, 0.5524], ["Si", 0.4996, 0.3335, 0.5516], ["Si", 0.6671, 0.6677, 0.5522], ["Si", 0.8332, 0.0001, 0.5525], ["Si", 0.6662, 0.1669, 0.5518], ["Si", 0.8324, 0.5006, 0.5511], ["Si", 0.9994, 0.8339, 0.5518], ["Si", 0.9991, 0.3327, 0.5512], ["C", 0.1667, 0.5, 0.5377], ["C", 0.3333, 0.8333, 0.5377], ["C", 0.1667, 1.0, 0.5377], ["C", 0.3333, 0.3333, 0.5377], ["C", 0.5, 0.6667, 0.5377], ["C", 0.5, 0.1667, 0.5377], ["C", 0.6667, 0.5, 0.5377], ["C", 0.8333, 0.8333, 0.5377], ["C", 0.6667, 1.0, 0.5377], ["C", 0.8333, 0.3333, 0.5377], ["C", 0.0, 0.6667, 0.5377], ["C", 0.0, 0.1667, 0.5377], ["Si", 0.1667, 0.5, 0.4957], ["Si", 0.3333, 0.8333, 0.4957], ["Si", 0.1667, 1.0, 0.4957], ["Si", 0.3333, 0.3333, 0.4957], ["Si", 0.5, 0.6667, 0.4957], ["Si", 0.5, 0.1667, 0.4957], ["Si", 0.6667, 0.5, 0.4957], ["Si", 0.8333, 0.8333, 0.4957], ["Si", 0.6667, 1.0, 0.4957], ["Si", 0.8333, 0.3333, 0.4957], ["Si", 0.0, 0.6667, 0.4957], ["Si", 0.0, 0.1667, 0.4957], ["C", 0.1667, 0.6667, 0.4818], ["C", 0.3333, 0.0, 0.4818], ["C", 0.1667, 0.1667, 0.4818], ["C", 0.3333, 0.5, 0.4818], ["C", 0.5, 0.8333, 0.4818], ["C", 0.5, 0.3333, 0.4818], ["C", 0.6667, 0.6667, 0.4818], ["C", 0.8333, 0.0, 0.4818], ["C", 0.6667, 0.1667, 0.4818], ["C", 0.8333, 0.5, 0.4818], ["C", 0.0, 0.8333, 0.4818], ["C", 0.0, 0.3333, 0.4818], ["Si", 0.1667, 0.6667, 0.4399], ["Si", 0.3333, 0.0, 0.4399], ["Si", 0.1667, 0.1667, 0.4399], ["Si", 0.3333, 0.5, 0.4399], ["Si", 0.5, 0.8333, 0.4399], ["Si", 0.5, 0.3333, 0.4399], ["Si", 0.6667, 0.6667, 0.4399], ["Si", 0.8333, 0.0, 0.4399], ["Si", 0.6667, 0.1667, 0.4399], ["Si", 0.8333, 0.5, 0.4399], ["Si", 0.0, 0.8333, 0.4399], ["Si", 0.0, 0.3333, 0.4399], ["C", 1.0, 0.5, 0.4261], ["C", 0.1667, 0.8333, 0.4261], ["C", 0.0, 0.0, 0.4261], ["C", 0.1667, 0.3333, 0.4261], ["C", 0.3333, 0.6667, 0.4261], ["C", 0.3333, 0.1667, 0.4261], ["C", 0.5, 0.5, 0.4261], ["C", 0.6667, 0.8333, 0.4261], ["C", 0.5, 1.0, 0.4261], ["C", 0.6667, 0.3333, 0.4261], ["C", 0.8333, 0.6667, 0.4261], ["C", 0.8333, 0.1667, 0.4261], ["Si", 1.0, 0.5, 0.3841], ["Si", 0.1667, 0.8333, 0.3841], ["Si", 0.0, 0.0, 0.3841], ["Si", 0.1667, 0.3333, 0.3841], ["Si", 0.3333, 0.6667, 0.3841], ["Si", 0.3333, 0.1667, 0.3841], ["Si", 0.5, 0.5, 0.3841], ["Si", 0.6667, 0.8333, 0.3841], ["Si", 0.5, 1.0, 0.3841], ["Si", 0.6667, 0.3333, 0.3841], ["Si", 0.8333, 0.6667, 0.3841], ["Si", 0.8333, 0.1667, 0.3841], ["C", 0.1667, 0.6667, 0.3702], ["C", 0.3333, 0.0, 0.3702], ["C", 0.1667, 0.1667, 0.3702], ["C", 0.3333, 0.5, 0.3702], ["C", 0.5, 0.8333, 0.3702], ["C", 0.5, 0.3333, 0.3702], ["C", 0.6667, 0.6667, 0.3702], ["C", 0.8333, 0.0, 0.3702], ["C", 0.6667, 0.1667, 0.3702], ["C", 0.8333, 0.5, 0.3702], ["C", 0.0, 0.8333, 0.3702], ["C", 0.0, 0.3333, 0.3702], ["H", 0.1667, 0.6667, 0.3464], ["H", 0.3333, 0.0, 0.3464], ["H", 0.1667, 0.1667, 0.3464], ["H", 0.3333, 0.5, 0.3464], ["H", 0.5, 0.8333, 0.3464], ["H", 0.5, 0.3333, 0.3464], ["H", 0.6667, 0.6667, 0.3464], ["H", 0.8333, 0.0, 0.3464], ["H", 0.6667, 0.1667, 0.3464], ["H", 0.8333, 0.5, 0.3464], ["H", 0.0, 0.8333, 0.3464], ["H", 0.0, 0.3333, 0.3464], ["Si", 0.0012, 0.4977, 0.9997], ["Si", 0.1676, 0.8337, 0.0007], ["Si", 0.9997, 0.0009, 0.0001], ["Si", 0.1655, 0.333, 0.9996], ["Si", 0.3331, 0.6658, 0.9989], ["Si", 0.3316, 0.169, 0.9995], ["Si", 0.5012, 0.5028, 0.001], ["Si", 0.6646, 0.8333, 0.9995], ["Si", 0.4988, 0.9992, 0.999], ["Si", 0.6673, 0.3346, 0.0002], ["Si", 0.835, 0.6672, 0.0012], ["Si", 0.8288, 0.1652, 0.9998], ["C", 0.1673, 0.6658, 0.0133], ["C", 0.3336, 0.0017, 0.0132], ["C", 0.1655, 0.1678, 0.014], ["C", 0.3328, 0.5003, 0.0137], ["C", 0.498, 0.8321, 0.0136], ["C", 0.5007, 0.3353, 0.0137], ["C", 0.6676, 0.6683, 0.0139], ["C", 0.8311, 0.9998, 0.0133], ["C", 0.6638, 0.1663, 0.0139], ["C", 0.8353, 0.5003, 0.014], ["C", 0.0009, 0.834, 0.0145], ["C", 0.9984, 0.3308, 0.0136], ["Si", 0.1669, 0.6664, 0.0555], ["Si", 0.3336, 0.0005, 0.0554], ["Si", 0.1664, 0.167, 0.0557], ["Si", 0.3332, 0.5002, 0.0557], ["Si", 0.4994, 0.833, 0.0555], ["Si", 0.5001, 0.3335, 0.0557], ["Si", 0.6667, 0.6672, 0.0559], ["Si", 0.8328, 0.0001, 0.0555], ["Si", 0.6659, 0.1664, 0.0556], ["Si", 0.834, 0.4999, 0.0559], ["Si", 0.0004, 0.8336, 0.056], ["Si", 0.9996, 0.3325, 0.0556], ["C", 0.1667, 0.5, 0.0696], ["C", 0.3333, 0.8333, 0.0696], ["C", 0.1667, 1.0, 0.0696], ["C", 0.3333, 0.3333, 0.0696], ["C", 0.5, 0.6667, 0.0696], ["C", 0.5, 0.1667, 0.0696], ["C", 0.6667, 0.5, 0.0696], ["C", 0.8333, 0.8333, 0.0696], ["C", 0.6667, 1.0, 0.0696], ["C", 0.8333, 0.3333, 0.0696], ["C", 0.0, 0.6667, 0.0696], ["C", 0.0, 0.1667, 0.0696], ["Si", 0.1667, 0.5, 0.1116], ["Si", 0.3333, 0.8333, 0.1116], ["Si", 0.1667, 1.0, 0.1116], ["Si", 0.3333, 0.3333, 0.1116], ["Si", 0.5, 0.6667, 0.1116], ["Si", 0.5, 0.1667, 0.1116], ["Si", 0.6667, 0.5, 0.1116], ["Si", 0.8333, 0.8333, 0.1116], ["Si", 0.6667, 1.0, 0.1116], ["Si", 0.8333, 0.3333, 0.1116], ["Si", 0.0, 0.6667, 0.1116], ["Si", 0.0, 0.1667, 0.1116], ["C", 0.1667, 0.6667, 0.1256], ["C", 0.3333, 0.0, 0.1256], ["C", 0.1667, 0.1667, 0.1256], ["C", 0.3333, 0.5, 0.1256], ["C", 0.5, 0.8333, 0.1256], ["C", 0.5, 0.3333, 0.1256], ["C", 0.6667, 0.6667, 0.1256], ["C", 0.8333, 0.0, 0.1256], ["C", 0.6667, 0.1667, 0.1256], ["C", 0.8333, 0.5, 0.1256], ["C", 0.0, 0.8333, 0.1256], ["C", 0.0, 0.3333, 0.1256], ["Si", 0.1667, 0.6667, 0.1674], ["Si", 0.3333, 0.0, 0.1674], ["Si", 0.1667, 0.1667, 0.1674], ["Si", 0.3333, 0.5, 0.1674], ["Si", 0.5, 0.8333, 0.1674], ["Si", 0.5, 0.3333, 0.1674], ["Si", 0.6667, 0.6667, 0.1674], ["Si", 0.8333, 0.0, 0.1674], ["Si", 0.6667, 0.1667, 0.1674], ["Si", 0.8333, 0.5, 0.1674], ["Si", 0.0, 0.8333, 0.1674], ["Si", 0.0, 0.3333, 0.1674], ["C", 1.0, 0.5, 0.1812], ["C", 0.1667, 0.8333, 0.1812], ["C", 0.0, 0.0, 0.1812], ["C", 0.1667, 0.3333, 0.1812], ["C", 0.3333, 0.6667, 0.1812], ["C", 0.3333, 0.1667, 0.1812], ["C", 0.5, 0.5, 0.1812], ["C", 0.6667, 0.8333, 0.1812], ["C", 0.5, 1.0, 0.1812], ["C", 0.6667, 0.3333, 0.1812], ["C", 0.8333, 0.6667, 0.1812], ["C", 0.8333, 0.1667, 0.1812], ["Si", 1.0, 0.5, 0.2232], ["Si", 0.1667, 0.8333, 0.2232], ["Si", 0.0, 0.0, 0.2232], ["Si", 0.1667, 0.3333, 0.2232], ["Si", 0.3333, 0.6667, 0.2232], ["Si", 0.3333, 0.1667, 0.2232], ["Si", 0.5, 0.5, 0.2232], ["Si", 0.6667, 0.8333, 0.2232], ["Si", 0.5, 1.0, 0.2232], ["Si", 0.6667, 0.3333, 0.2232], ["Si", 0.8333, 0.6667, 0.2232], ["Si", 0.8333, 0.1667, 0.2232], ["C", 0.1667, 0.6667, 0.2372], ["C", 0.3333, 0.0, 0.2372], ["C", 0.1667, 0.1667, 0.2372], ["C", 0.3333, 0.5, 0.2372], ["C", 0.5, 0.8333, 0.2372], ["C", 0.5, 0.3333, 0.2372], ["C", 0.6667, 0.6667, 0.2372], ["C", 0.8333, 0.0, 0.2372], ["C", 0.6667, 0.1667, 0.2372], ["C", 0.8333, 0.5, 0.2372], ["C", 0.0, 0.8333, 0.2372], ["C", 0.0, 0.3333, 0.2372], ["H", 0.1667, 0.6667, 0.2609], ["H", 0.3333, 0.0, 0.2609], ["H", 0.1667, 0.1667, 0.2609], ["H", 0.3333, 0.5, 0.2609], ["H", 0.5, 0.8333, 0.2609], ["H", 0.5, 0.3333, 0.2609], ["H", 0.6667, 0.6667, 0.2609], ["H", 0.8333, 0.0, 0.2609], ["H", 0.6667, 0.1667, 0.2609], ["H", 0.8333, 0.5, 0.2609], ["H", 0.0, 0.8333, 0.2609], ["H", 0.0, 0.3333, 0.2609], ["O", 0.8166, 0.175, 0.6445], ["Sc", 0.4368, 0.1224, 0.6751], ["O", 0.1762, 0.2457, 0.7], ["Ga", 0.78, 0.65, 0.7262], ["O", 0.6813, 0.3496, 0.964], ["O", 0.1506, 0.6456, 0.9121], ["Sc", 0.5087, 0.6664, 0.6739], ["Ga", 0.0044, 0.8364, 0.9481], ["O", 0.7849, 0.4644, 0.6951], ["Ga", 0.1368, 0.519, 0.6638], ["Sc", 0.0582, 0.8097, 0.676], ["O", 0.653, 0.8305, 0.963], ["Ga", 0.5143, 0.1881, 0.9049], ["Ga", 0.8198, 0.3356, 0.669], ["O", 0.3293, 0.6602, 0.9617], ["O", 0.3381, 0.3094, 0.7574], ["O", 0.6135, 0.8159, 0.824], ["Ga", 0.2497, 0.0332, 0.8774], ["Sc", 0.8551, 0.5554, 0.8273], ["Ga", 0.9682, 0.9905, 0.897], ["O", 0.3242, 0.1784, 0.6443], ["O", 0.8282, 0.0292, 0.9115], ["O", 0.9752, 0.3391, 0.9135], ["Ga", 0.5026, 0.6754, 0.9344], ["O", 0.449, 0.1945, 0.865], ["Ga", 0.9287, 0.4043, 0.7728], ["O", 0.4972, 0.9877, 0.9628], ["O", 0.4699, 0.0897, 0.7444], ["O", 0.6542, 0.8395, 0.6459], ["Sc", 0.6808, 0.515, 0.9346], ["O", 0.5242, 0.8359, 0.6974], ["Ga", 0.8406, 0.1861, 0.8909], ["O", 0.0065, 0.8464, 0.9089], ["Ga", 0.2338, 0.1364, 0.78], ["O", 0.8408, 0.6718, 0.9645], ["O", 0.0203, 0.0139, 0.6457], ["O", 0.9953, 0.328, 0.8025], ["O", 0.1689, 0.9442, 0.7657], ["O", 0.649, 0.4674, 0.7481], ["O", 0.5175, 0.5655, 0.8588], ["O", 0.2632, 0.754, 0.7399], ["O", 0.6512, 0.6238, 0.6952], ["O", 0.9962, 0.3664, 0.6872], ["O", 0.156, 0.916, 0.8475], ["O", 0.3491, 0.0054, 0.9081], ["Sc", 0.3357, 0.3745, 0.8778], ["Ga", 0.9993, 0.9169, 0.8327], ["Ga", 0.6806, 0.0109, 0.8287], ["O", 0.3725, 0.5509, 0.7126], ["Sc", 0.6102, 0.0646, 0.7678], ["O", 0.1768, 0.3436, 0.9629], ["Ga", 0.4521, 0.6245, 0.8261], ["O", 0.0034, 0.4804, 0.9634], ["Ga", 0.0855, 0.5994, 0.7251], ["O", 0.3305, 0.1831, 0.9638], ["O", 0.8087, 0.1623, 0.9634], ["O", 0.5046, 0.8359, 0.9171], ["O", 0.8443, 0.6675, 0.6449], ["O", 0.1185, 0.6573, 0.6871], ["O", 0.3197, 0.6401, 0.6456], ["O", 0.5043, 0.016, 0.6453], ["Ga", 0.832, 0.3365, 0.9411], ["Ga", 0.659, 0.792, 0.7828], ["O", 0.2843, 0.6144, 0.8183], ["O", 0.9565, 0.6567, 0.74], ["Ga", 0.8956, 0.9597, 0.7281], ["O", 0.6639, 0.3975, 0.8132], ["O", 0.7884, 0.7998, 0.7539], ["O", 0.6534, 0.6667, 0.9132], ["O", 0.9064, 0.7599, 0.8076], ["Ga", 0.1186, 0.4668, 0.8332], ["O", 0.3248, 0.4806, 0.9178], ["Ga", 0.6451, 0.3161, 0.7234], ["O", 0.9773, 0.4857, 0.6408], ["Ga", 0.5259, 0.2144, 0.827], ["O", 0.164, 0.3437, 0.6425], ["O", 0.7751, 0.027, 0.7912], ["O", 0.6665, 0.3464, 0.6436], ["Sc", 0.6751, 0.0117, 0.6754], ["O", 0.1769, 0.8463, 0.6415], ["O", 0.504, 0.5101, 0.9637], ["Ga", 0.1488, 0.4822, 0.933], ["O", 0.0182, 0.1351, 0.7506], ["O", 0.1644, 0.8309, 0.964], ["O", 0.8435, 0.0737, 0.7065], ["O", 0.7834, 0.1569, 0.8535], ["O", 0.9992, 0.9902, 0.9643], ["Ga", 0.5264, 0.4132, 0.7815], ["O", 0.6766, 0.173, 0.9146], ["Ga", 0.3605, 0.3662, 0.7182], ["Ga", 0.4227, 0.732, 0.7307], ["O", 0.4849, 0.3417, 0.9157], ["O", 0.5395, 0.5889, 0.7924], ["O", 0.1906, 0.377, 0.8563], ["O", 0.9898, 0.5769, 0.7924], ["O", 0.0575, 0.4294, 0.7423], ["O", 0.8261, 0.4794, 0.9158], ["O", 0.0781, 0.0846, 0.8077], ["Ga", 0.9764, 0.5886, 0.8895], ["O", 0.6497, 0.1818, 0.6923], ["O", 0.395, 0.2361, 0.8041], ["O", 0.2542, 0.975, 0.6967], ["O", 0.1652, 0.1404, 0.891], ["O", 0.8334, 0.6239, 0.8673], ["Ga", 0.2899, 0.9424, 0.7348], ["O", 0.5428, 0.8431, 0.7608], ["O", 0.7556, 0.2735, 0.7548], ["O", 0.9901, 0.5101, 0.8533], ["O", 0.4786, 0.3041, 0.7002], ["O", 0.8608, 0.8957, 0.8616], ["O", 0.5177, 0.5112, 0.6445], ["Ga", 0.0138, 0.2577, 0.7173], ["Ga", 0.6834, 0.5158, 0.6663], ["Ga", 0.9702, 0.1538, 0.7897], ["O", 0.5578, 0.072, 0.8115], ["Ga", 0.3409, 0.3387, 0.9441], ["O", 0.9327, 0.8413, 0.7056], ["Ga", 0.0141, 0.7533, 0.7759], ["Ga", 0.6641, 0.9923, 0.9389], ["Sc", 0.3209, 0.8325, 0.9318], ["Ga", 0.7091, 0.6957, 0.8731], ["Ga", 0.1623, 0.1876, 0.6613]]}, "structure_after_r2scan": {"lattice_angstrom": [[9.228, 5.328, 0.0], [-9.228, 5.328, 0.0], [0.0, 0.0, 45.121]], "sites_fractional": [["Si", 0.994, 0.4979, 0.605], ["Si", 0.1682, 0.836, 0.6066], ["Si", 0.0012, 0.0015, 0.6086], ["Si", 0.1662, 0.3364, 0.6058], ["Si", 0.3305, 0.663, 0.6085], ["Si", 0.3317, 0.168, 0.607], ["Si", 0.5029, 0.5014, 0.6076], ["Si", 0.665, 0.8338, 0.609], ["Si", 0.4992, 0.0017, 0.6086], ["Si", 0.6659, 0.3344, 0.6065], ["Si", 0.8368, 0.6687, 0.6082], ["Si", 0.8306, 0.168, 0.6079], ["C", 0.1658, 0.6656, 0.5938], ["C", 0.335, 0.0033, 0.5934], ["C", 0.1658, 0.1682, 0.5934], ["C", 0.3355, 0.501, 0.5934], ["C", 0.4973, 0.8326, 0.595], ["C", 0.499, 0.3337, 0.5937], ["C", 0.6687, 0.6693, 0.5944], ["C", 0.8327, 0.0006, 0.5951], ["C", 0.6653, 0.1674, 0.5934], ["C", 0.8304, 0.501, 0.5925], ["C", 0.0001, 0.8353, 0.5937], ["C", 0.998, 0.3324, 0.5927], ["Si", 0.167, 0.6665, 0.5517], ["Si", 0.3342, 0.001, 0.5517], ["Si", 0.1663, 0.1666, 0.5516], ["Si", 0.3342, 0.5005, 0.5516], ["Si", 0.4991, 0.8329, 0.5524], ["Si", 0.4997, 0.3332, 0.5516], ["Si", 0.6673, 0.6675, 0.5521], ["Si", 0.8331, 0.9998, 0.5524], ["Si", 0.6662, 0.1666, 0.5517], ["Si", 0.8325, 0.5002, 0.5512], ["Si", 0.9994, 0.8336, 0.5519], ["Si", 0.9992, 0.3325, 0.5512], ["C", 0.1667, 0.5, 0.5377], ["C", 0.3333, 0.8333, 0.5377], ["C", 0.1667, 1.0, 0.5377], ["C", 0.3333, 0.3333, 0.5377], ["C", 0.5, 0.6667, 0.5377], ["C", 0.5, 0.1667, 0.5377], ["C", 0.6667, 0.5, 0.5377], ["C", 0.8333, 0.8333, 0.5377], ["C", 0.6667, 1.0, 0.5377], ["C", 0.8333, 0.3333, 0.5377], ["C", 0.0, 0.6667, 0.5377], ["C", 0.0, 0.1667, 0.5377], ["Si", 0.1667, 0.5, 0.4957], ["Si", 0.3333, 0.8333, 0.4957], ["Si", 0.1667, 1.0, 0.4957], ["Si", 0.3333, 0.3333, 0.4957], ["Si", 0.5, 0.6667, 0.4957], ["Si", 0.5, 0.1667, 0.4957], ["Si", 0.6667, 0.5, 0.4957], ["Si", 0.8333, 0.8333, 0.4957], ["Si", 0.6667, 1.0, 0.4957], ["Si", 0.8333, 0.3333, 0.4957], ["Si", 0.0, 0.6667, 0.4957], ["Si", 0.0, 0.1667, 0.4957], ["C", 0.1667, 0.6667, 0.4818], ["C", 0.3333, 0.0, 0.4818], ["C", 0.1667, 0.1667, 0.4818], ["C", 0.3333, 0.5, 0.4818], ["C", 0.5, 0.8333, 0.4818], ["C", 0.5, 0.3333, 0.4818], ["C", 0.6667, 0.6667, 0.4818], ["C", 0.8333, 0.0, 0.4818], ["C", 0.6667, 0.1667, 0.4818], ["C", 0.8333, 0.5, 0.4818], ["C", 0.0, 0.8333, 0.4818], ["C", 0.0, 0.3333, 0.4818], ["Si", 0.1667, 0.6667, 0.4399], ["Si", 0.3333, 0.0, 0.4399], ["Si", 0.1667, 0.1667, 0.4399], ["Si", 0.3333, 0.5, 0.4399], ["Si", 0.5, 0.8333, 0.4399], ["Si", 0.5, 0.3333, 0.4399], ["Si", 0.6667, 0.6667, 0.4399], ["Si", 0.8333, 0.0, 0.4399], ["Si", 0.6667, 0.1667, 0.4399], ["Si", 0.8333, 0.5, 0.4399], ["Si", 0.0, 0.8333, 0.4399], ["Si", 0.0, 0.3333, 0.4399], ["C", 1.0, 0.5, 0.4261], ["C", 0.1667, 0.8333, 0.4261], ["C", 0.0, 0.0, 0.4261], ["C", 0.1667, 0.3333, 0.4261], ["C", 0.3333, 0.6667, 0.4261], ["C", 0.3333, 0.1667, 0.4261], ["C", 0.5, 0.5, 0.4261], ["C", 0.6667, 0.8333, 0.4261], ["C", 0.5, 1.0, 0.4261], ["C", 0.6667, 0.3333, 0.4261], ["C", 0.8333, 0.6667, 0.4261], ["C", 0.8333, 0.1667, 0.4261], ["Si", 1.0, 0.5, 0.3841], ["Si", 0.1667, 0.8333, 0.3841], ["Si", 0.0, 0.0, 0.3841], ["Si", 0.1667, 0.3333, 0.3841], ["Si", 0.3333, 0.6667, 0.3841], ["Si", 0.3333, 0.1667, 0.3841], ["Si", 0.5, 0.5, 0.3841], ["Si", 0.6667, 0.8333, 0.3841], ["Si", 0.5, 1.0, 0.3841], ["Si", 0.6667, 0.3333, 0.3841], ["Si", 0.8333, 0.6667, 0.3841], ["Si", 0.8333, 0.1667, 0.3841], ["C", 0.1667, 0.6667, 0.3702], ["C", 0.3333, 0.0, 0.3702], ["C", 0.1667, 0.1667, 0.3702], ["C", 0.3333, 0.5, 0.3702], ["C", 0.5, 0.8333, 0.3702], ["C", 0.5, 0.3333, 0.3702], ["C", 0.6667, 0.6667, 0.3702], ["C", 0.8333, 0.0, 0.3702], ["C", 0.6667, 0.1667, 0.3702], ["C", 0.8333, 0.5, 0.3702], ["C", 0.0, 0.8333, 0.3702], ["C", 0.0, 0.3333, 0.3702], ["H", 0.1667, 0.6667, 0.3464], ["H", 0.3333, 0.0, 0.3464], ["H", 0.1667, 0.1667, 0.3464], ["H", 0.3333, 0.5, 0.3464], ["H", 0.5, 0.8333, 0.3464], ["H", 0.5, 0.3333, 0.3464], ["H", 0.6667, 0.6667, 0.3464], ["H", 0.8333, 0.0, 0.3464], ["H", 0.6667, 0.1667, 0.3464], ["H", 0.8333, 0.5, 0.3464], ["H", 0.0, 0.8333, 0.3464], ["H", 0.0, 0.3333, 0.3464], ["Si", 0.0014, 0.4961, 0.9998], ["Si", 0.1684, 0.8321, 0.0006], ["Si", 0.0002, 0.9994, 0.9999], ["Si", 0.1661, 0.3315, 0.9997], ["Si", 0.3334, 0.6639, 0.999], ["Si", 0.3321, 0.1672, 0.9994], ["Si", 0.502, 0.5013, 0.001], ["Si", 0.6655, 0.8316, 0.9996], ["Si", 0.4996, 0.9975, 0.9989], ["Si", 0.6677, 0.3327, 0.0003], ["Si", 0.8357, 0.6656, 0.0011], ["Si", 0.8296, 0.1634, 0.9999], ["C", 0.1675, 0.6643, 0.0133], ["C", 0.3343, 0.0004, 0.013], ["C", 0.1659, 0.1662, 0.0139], ["C", 0.3336, 0.4989, 0.0136], ["C", 0.4988, 0.8308, 0.0135], ["C", 0.501, 0.3336, 0.0136], ["C", 0.6684, 0.6668, 0.0138], ["C", 0.8321, 0.9984, 0.0133], ["C", 0.6645, 0.1648, 0.0138], ["C", 0.8356, 0.4988, 0.014], ["C", 0.0016, 0.8326, 0.0143], ["C", 0.9989, 0.3294, 0.0136], ["Si", 0.1669, 0.6661, 0.0555], ["Si", 0.3338, 0.0003, 0.0554], ["Si", 0.1663, 0.1667, 0.0556], ["Si", 0.3333, 0.4999, 0.0557], ["Si", 0.4995, 0.8327, 0.0554], ["Si", 0.5001, 0.3332, 0.0557], ["Si", 0.6668, 0.6669, 0.0559], ["Si", 0.8329, 0.9998, 0.0555], ["Si", 0.6659, 0.1661, 0.0556], ["Si", 0.834, 0.4997, 0.0558], ["Si", 0.0004, 0.8333, 0.0559], ["Si", 0.9996, 0.3321, 0.0556], ["C", 0.1667, 0.5, 0.0696], ["C", 0.3333, 0.8333, 0.0696], ["C", 0.1667, 1.0, 0.0696], ["C", 0.3333, 0.3333, 0.0696], ["C", 0.5, 0.6667, 0.0696], ["C", 0.5, 0.1667, 0.0696], ["C", 0.6667, 0.5, 0.0696], ["C", 0.8333, 0.8333, 0.0696], ["C", 0.6667, 1.0, 0.0696], ["C", 0.8333, 0.3333, 0.0696], ["C", 0.0, 0.6667, 0.0696], ["C", 0.0, 0.1667, 0.0696], ["Si", 0.1667, 0.5, 0.1116], ["Si", 0.3333, 0.8333, 0.1116], ["Si", 0.1667, 1.0, 0.1116], ["Si", 0.3333, 0.3333, 0.1116], ["Si", 0.5, 0.6667, 0.1116], ["Si", 0.5, 0.1667, 0.1116], ["Si", 0.6667, 0.5, 0.1116], ["Si", 0.8333, 0.8333, 0.1116], ["Si", 0.6667, 1.0, 0.1116], ["Si", 0.8333, 0.3333, 0.1116], ["Si", 0.0, 0.6667, 0.1116], ["Si", 0.0, 0.1667, 0.1116], ["C", 0.1667, 0.6667, 0.1256], ["C", 0.3333, 0.0, 0.1256], ["C", 0.1667, 0.1667, 0.1256], ["C", 0.3333, 0.5, 0.1256], ["C", 0.5, 0.8333, 0.1256], ["C", 0.5, 0.3333, 0.1256], ["C", 0.6667, 0.6667, 0.1256], ["C", 0.8333, 0.0, 0.1256], ["C", 0.6667, 0.1667, 0.1256], ["C", 0.8333, 0.5, 0.1256], ["C", 0.0, 0.8333, 0.1256], ["C", 0.0, 0.3333, 0.1256], ["Si", 0.1667, 0.6667, 0.1674], ["Si", 0.3333, 0.0, 0.1674], ["Si", 0.1667, 0.1667, 0.1674], ["Si", 0.3333, 0.5, 0.1674], ["Si", 0.5, 0.8333, 0.1674], ["Si", 0.5, 0.3333, 0.1674], ["Si", 0.6667, 0.6667, 0.1674], ["Si", 0.8333, 0.0, 0.1674], ["Si", 0.6667, 0.1667, 0.1674], ["Si", 0.8333, 0.5, 0.1674], ["Si", 0.0, 0.8333, 0.1674], ["Si", 0.0, 0.3333, 0.1674], ["C", 1.0, 0.5, 0.1812], ["C", 0.1667, 0.8333, 0.1812], ["C", 0.0, 0.0, 0.1812], ["C", 0.1667, 0.3333, 0.1812], ["C", 0.3333, 0.6667, 0.1812], ["C", 0.3333, 0.1667, 0.1812], ["C", 0.5, 0.5, 0.1812], ["C", 0.6667, 0.8333, 0.1812], ["C", 0.5, 1.0, 0.1812], ["C", 0.6667, 0.3333, 0.1812], ["C", 0.8333, 0.6667, 0.1812], ["C", 0.8333, 0.1667, 0.1812], ["Si", 1.0, 0.5, 0.2232], ["Si", 0.1667, 0.8333, 0.2232], ["Si", 0.0, 0.0, 0.2232], ["Si", 0.1667, 0.3333, 0.2232], ["Si", 0.3333, 0.6667, 0.2232], ["Si", 0.3333, 0.1667, 0.2232], ["Si", 0.5, 0.5, 0.2232], ["Si", 0.6667, 0.8333, 0.2232], ["Si", 0.5, 1.0, 0.2232], ["Si", 0.6667, 0.3333, 0.2232], ["Si", 0.8333, 0.6667, 0.2232], ["Si", 0.8333, 0.1667, 0.2232], ["C", 0.1667, 0.6667, 0.2372], ["C", 0.3333, 0.0, 0.2372], ["C", 0.1667, 0.1667, 0.2372], ["C", 0.3333, 0.5, 0.2372], ["C", 0.5, 0.8333, 0.2372], ["C", 0.5, 0.3333, 0.2372], ["C", 0.6667, 0.6667, 0.2372], ["C", 0.8333, 0.0, 0.2372], ["C", 0.6667, 0.1667, 0.2372], ["C", 0.8333, 0.5, 0.2372], ["C", 0.0, 0.8333, 0.2372], ["C", 0.0, 0.3333, 0.2372], ["H", 0.1667, 0.6667, 0.2609], ["H", 0.3333, 0.0, 0.2609], ["H", 0.1667, 0.1667, 0.2609], ["H", 0.3333, 0.5, 0.2609], ["H", 0.5, 0.8333, 0.2609], ["H", 0.5, 0.3333, 0.2609], ["H", 0.6667, 0.6667, 0.2609], ["H", 0.8333, 0.0, 0.2609], ["H", 0.6667, 0.1667, 0.2609], ["H", 0.8333, 0.5, 0.2609], ["H", 0.0, 0.8333, 0.2609], ["H", 0.0, 0.3333, 0.2609], ["O", 0.8166, 0.1705, 0.6443], ["Sc", 0.4363, 0.1147, 0.6745], ["O", 0.1773, 0.2385, 0.6997], ["Ga", 0.7832, 0.6383, 0.7259], ["O", 0.6817, 0.3454, 0.9639], ["O", 0.1549, 0.6393, 0.9123], ["Sc", 0.5101, 0.6599, 0.6734], ["Ga", 0.0059, 0.8349, 0.9483], ["O", 0.7853, 0.4584, 0.6952], ["Ga", 0.1373, 0.508, 0.6634], ["Sc", 0.0626, 0.7983, 0.6767], ["O", 0.6559, 0.8275, 0.963], ["Ga", 0.5167, 0.1831, 0.9053], ["Ga", 0.8201, 0.3296, 0.6687], ["O", 0.329, 0.6565, 0.9618], ["O", 0.339, 0.2975, 0.7575], ["O", 0.6185, 0.8077, 0.8237], ["Ga", 0.2517, 0.0257, 0.8779], ["Sc", 0.8641, 0.546, 0.8275], ["Ga", 0.9719, 0.9875, 0.897], ["O", 0.3243, 0.1739, 0.6443], ["O", 0.8308, 0.0243, 0.9113], ["O", 0.979, 0.338, 0.9134], ["Ga", 0.509, 0.6722, 0.9343], ["O", 0.4539, 0.1906, 0.8653], ["Ga", 0.9349, 0.3934, 0.7729], ["O", 0.4991, 0.9849, 0.9626], ["O", 0.4778, 0.0828, 0.7445], ["O", 0.6539, 0.8341, 0.6455], ["Sc", 0.6848, 0.5105, 0.9353], ["O", 0.5269, 0.8291, 0.6975], ["Ga", 0.8445, 0.1825, 0.8912], ["O", 0.0104, 0.8451, 0.9091], ["Ga", 0.2415, 0.1249, 0.7803], ["O", 0.8424, 0.6691, 0.9643], ["O", 0.0181, 0.0136, 0.6452], ["O", 0.0057, 0.3194, 0.8022], ["O", 0.1771, 0.9332, 0.766], ["O", 0.6509, 0.4559, 0.7481], ["O", 0.5279, 0.5586, 0.859], ["O", 0.2675, 0.7442, 0.7398], ["O", 0.6533, 0.6175, 0.6952], ["O", 0.9945, 0.3565, 0.687], ["O", 0.1641, 0.9108, 0.8474], ["O", 0.3532, 0.9998, 0.9082], ["Sc", 0.3471, 0.3695, 0.8782], ["Ga", 0.0054, 0.9074, 0.8327], ["Ga", 0.6892, 0.0033, 0.829], ["O", 0.3761, 0.5424, 0.7125], ["Sc", 0.6162, 0.0559, 0.7685], ["O", 0.178, 0.3415, 0.9628], ["Ga", 0.4583, 0.6168, 0.8269], ["O", 0.0035, 0.478, 0.9634], ["Ga", 0.0895, 0.5895, 0.7252], ["O", 0.3314, 0.1803, 0.9636], ["O", 0.8112, 0.1594, 0.9633], ["O", 0.507, 0.8308, 0.9173], ["O", 0.8452, 0.6633, 0.6447], ["O", 0.1225, 0.6469, 0.6872], ["O", 0.3209, 0.636, 0.6454], ["O", 0.5053, 0.0119, 0.645], ["Ga", 0.8344, 0.3324, 0.9415], ["Ga", 0.6611, 0.7807, 0.7828], ["O", 0.2921, 0.6107, 0.8193], ["O", 0.9608, 0.6466, 0.7404], ["Ga", 0.8949, 0.9478, 0.7277], ["O", 0.6712, 0.3909, 0.8137], ["O", 0.7876, 0.788, 0.7534], ["O", 0.6594, 0.6619, 0.9131], ["O", 0.9154, 0.7504, 0.8075], ["Ga", 0.127, 0.4573, 0.833], ["O", 0.3297, 0.4769, 0.9176], ["Ga", 0.6451, 0.3042, 0.7234], ["O", 0.9786, 0.4823, 0.6411], ["Ga", 0.5338, 0.208, 0.8276], ["O", 0.1654, 0.3413, 0.6426], ["O", 0.7815, 0.0196, 0.7914], ["O", 0.6679, 0.3427, 0.6436], ["Sc", 0.6765, 0.0043, 0.6746], ["O", 0.1772, 0.8456, 0.6417], ["O", 0.5065, 0.5078, 0.9635], ["Ga", 0.1534, 0.4787, 0.9341], ["O", 0.0166, 0.1239, 0.7498], ["O", 0.1655, 0.8281, 0.9638], ["O", 0.8444, 0.0622, 0.7056], ["O", 0.7951, 0.1502, 0.8534], ["O", 0.9998, 0.9883, 0.9641], ["Ga", 0.5306, 0.4036, 0.7817], ["O", 0.6798, 0.168, 0.9143], ["Ga", 0.3601, 0.3559, 0.7184], ["Ga", 0.4277, 0.7233, 0.7307], ["O", 0.4877, 0.3372, 0.9158], ["O", 0.5405, 0.5776, 0.7926], ["O", 0.206, 0.3692, 0.8545], ["O", 0.9982, 0.5662, 0.7926], ["O", 0.0613, 0.4192, 0.7419], ["O", 0.8262, 0.472, 0.9155], ["O", 0.0838, 0.0732, 0.807], ["Ga", 0.9808, 0.5722, 0.8898], ["O", 0.6507, 0.1751, 0.6921], ["O", 0.404, 0.2248, 0.8035], ["O", 0.258, 0.965, 0.6972], ["O", 0.1686, 0.1354, 0.8905], ["O", 0.8447, 0.6182, 0.8672], ["Ga", 0.2981, 0.934, 0.7349], ["O", 0.5471, 0.8348, 0.7608], ["O", 0.7611, 0.2634, 0.7549], ["O", 0.9959, 0.4957, 0.8535], ["O", 0.4775, 0.2931, 0.7006], ["O", 0.8668, 0.8882, 0.8613], ["O", 0.5187, 0.5072, 0.6442], ["Ga", 0.0126, 0.2466, 0.7168], ["Ga", 0.6858, 0.5119, 0.6659], ["Ga", 0.9769, 0.144, 0.7892], ["O", 0.5666, 0.0659, 0.8124], ["Ga", 0.3435, 0.3365, 0.9443], ["O", 0.9353, 0.8297, 0.7057], ["Ga", 0.0233, 0.7426, 0.7762], ["Ga", 0.6661, 0.9882, 0.9391], ["Sc", 0.3225, 0.8271, 0.9326], ["Ga", 0.7192, 0.6885, 0.8734], ["Ga", 0.1626, 0.183, 0.6608]]}, "definitions": "The barrier for holes is the channel's valence edge less the insulator's, and that for electrons is the insulator's conduction edge less the channel's. By our own rule, the glass's valence edge passes over one filled level for every 20 anions, which in oxides usually puts it 0.2 to 0.7 eV under the highest, and with nitrogen can put it further. Its conduction edge passes over up to as many empty levels that are spread over fewer than ten atoms.", "run_times": ["r²SCAN and HSE06 on the channel's crystal (8 atoms): 8 s on 16 vCPUs (Intel Xeon).", "melt, quench and vibrations of the glass with PET-MAD, 6 runs (125 atoms): 1,047 to 1,181 s each on 4 vCPUs (Intel Xeon).", "r²SCAN relaxation of the glass in the DFT code, 6 runs (125 atoms): 151 to 430 s each on 16 vCPUs (AMD EPYC, Intel Xeon).", "levels of the glass in the DFT code, once with HSE06 and twice with dielectric-dependent PBE0, 6 runs (125 atoms): 502 to 1,189 s each on 16 vCPUs (AMD EPYC, Intel Xeon).", "melt and quench of the insulator on the channel with PET-MAD, 10 runs (290 atoms): 743 to 1,878 s each on 16 vCPUs (AMD EPYC, Intel Xeon).", "r²SCAN relaxation of the stack in the DFT code, 10 runs (386 atoms): 214 to 629 s each on 16 vCPUs (AMD EPYC, Intel Xeon)."]}